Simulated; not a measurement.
{"formula": "Rh4IrZn5", "space_group": "P4/mmm", "property": "plasma frequency and Fermi velocity", "method": {"name": "r²SCAN", "program": "The DFT code and BoltzTraP2 26.3.1", "known_error": "In our tests on 28 metals, its plasma frequencies missed the measured ones by 13% in the median and were mostly too high, most of all in the magnets Fe and FeSn, at 1.7 and 2.6 times the measured."}, "notes": ["BoltzTraP2 interpolated the bands from 952 irreducible k-points. The sums over the Fermi surface are at 300 K, without spin–orbit coupling. The plasma frequency is Drude's, unscreened. All electrons are taken to have one mean free path λ, which isn't calculated. Correlations that make electrons heavier are left out."], "structure": {"cell": {"a": 2.987, "c": 14.959}, "sites": [["Rh", "2g", 0, 0, 0.2009], ["Rh", "2g", 0, 0, 0.4001], ["Ir", "1a", 0, 0, 0], ["Zn", "1d", 0.5, 0.5, 0.5], ["Zn", "2h", 0.5, 0.5, 0.1014], ["Zn", "2h", 0.5, 0.5, 0.3006]], "relaxed_in": "r²SCAN", "starting_structure": "a calculated one from the Alexandria database"}, "values": {"plasma_frequency_eV": 6.99, "rms_fermi_velocity_1e5_m_per_s": 7.14, "resistivity_times_mean_free_path_1e-16_ohm_m2": 7.68, "lowest_plasma_frequency_eV": 6.16, "highest_plasma_frequency_eV": 7.37, "resistivity_times_mean_free_path_along_best_axis_1e-16_ohm_m2": 6.86, "resistivity_times_mean_free_path_along_worst_axis_1e-16_ohm_m2": 10.1}, "ground_state": {"method": "r²SCAN", "program": "dft", "energy_above_hull_meV_per_atom": 18, "magnetic_order": "none"}, "notes_on_the_results": {"notes": ["The plasma frequency is 7.37 eV in the ab plane and 6.16 along c, with a root mean square of 6.99. On their own k-mesh, these sums have 0.49 states per eV and atom at the Fermi level.", "The resistivity times λ is 6.86 × 10⁻¹⁶ Ω m² in the ab plane and 10.1 along c, with a harmonic mean of 7.68."]}, "run_times": {"this_property": ["r²SCAN single point with band energies (10 atoms, 324 k-points, bands at 70 k-points): 17 s on 4 vCPUs (AMD EPYC).", "r²SCAN single point with band energies, 6 runs (10 atoms, 324 k-points): from 9 s (bands at 156 k-points) to 18 s (bands at 952 k-points) on 16 vCPUs (AMD EPYC), summing to 89 s.", "BoltzTraP2, band interpolation and Boltzmann transport, 4 runs (10 atoms, 13 bands): from 10 s (156 irreducible k-points) to 25 s (952 irreducible k-points) on 4 vCPUs (AMD EPYC), summing to 66 s.", "Together these used 29 vCPU-minutes."]}}